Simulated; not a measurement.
{"formula": "K3Cr2P3S12", "space_group": "P2_1/c", "property": "relaxed structure and ground state", "method": {"name": "PBE", "program": "VASP 6.6.1", "in_general": "The crystal is relaxed with density functional theory in VASP, a plane-wave PAW code, using PBE, a GGA functional, with spin. DFT starts from a learned potential's guess (PET-MAD or PET-OMat) where that lies near the starting structure, and from the starting structure too where the guess goes far. A few collinear magnetic orders are tried wherever a moment survives, and the relaxation keeps the starting symmetry unless such an order lowers it. All this is at 0 K, for perfectly ordered crystals, without zero-point energy, spin–orbit coupling, a Hubbard U or long-range dispersion forces. VASP gives the energies, forces and stresses, and our own optimiser moves the atoms and the cell, with the stress corrected for the finite cutoff."}, "structure": {"cell": {"a": 10.049, "b": 12.851, "c": 19.589, "beta": 113.55}, "sites": [["K", "4e", 0.2274, 0.1067, 0.2179], ["K", "4e", 0.2664, 0.0613, 0.5405], ["K", "4e", 0.2978, 0.0867, 0.8614], ["Cr", "4e", 0.2349, 0.7444, 0.7991], ["Cr", "4e", 0.2273, 0.7288, 0.612], ["P", "4e", 0.0237, 0.1755, 0.3474], ["P", "4e", 0.237, 0.7346, 0.4565], ["P", "4e", 0.4838, 0.6506, 0.7584], ["S", "4e", 0.071, 0.6734, 0.6767], ["S", "4e", 0.0617, 0.6256, 0.0788], ["S", "4e", 0.0765, 0.6077, 0.2562], ["S", "4e", 0.1138, 0.6697, 0.8705], ["S", "4e", 0.1165, 0.6395, 0.4943], ["S", "4e", 0.24, 0.1723, 0.3869], ["S", "4e", 0.2995, 0.1503, 0.7005], ["S", "4e", 0.3653, 0.6598, 0.4115], ["S", "4e", 0.3859, 0.5798, 0.6552], ["S", "4e", 0.3643, 0.6873, 0.0526], ["S", "4e", 0.3874, 0.6995, 0.234], ["S", "4e", 0.396, 0.5949, 0.8301]], "relaxed_in": "PBE", "starting_structure": "a measured one from the Crystallography Open Database", "before_relaxation": {"space_group": "P2_1/c", "cell": {"a": 9.733, "b": 12.061, "c": 19.311, "beta": 112.65}, "sites": [["K", "4e", 0.2, 0.1284, 0.203], ["K", "4e", 0.279, 0.0841, 0.551], ["K", "4e", 0.29, 0.1001, 0.886], ["Cr", "4e", 0.218, 0.7272, 0.781], ["Cr", "4e", 0.2227, 0.7207, 0.6046], ["P", "4e", 0.027, 0.1618, 0.354], ["P", "4e", 0.244, 0.7408, 0.462], ["P", "4e", 0.487, 0.6349, 0.746], ["S", "4e", 0.064, 0.6675, 0.665], ["S", "4e", 0.071, 0.628, 0.067], ["S", "4e", 0.091, 0.607, 0.253], ["S", "4e", 0.103, 0.668, 0.876], ["S", "4e", 0.115, 0.609, 0.474], ["S", "4e", 0.247, 0.1703, 0.387], ["S", "4e", 0.286, 0.123, 0.722], ["S", "4e", 0.358, 0.684, 0.399], ["S", "4e", 0.381, 0.56, 0.64], ["S", "4e", 0.383, 0.679, 0.062], ["S", "4e", 0.395, 0.703, 0.233], ["S", "4e", 0.411, 0.582, 0.832]]}}, "values": {"volume_Å3_per_atom": 28.99, "density_g_per_cm3": 2.0, "formation_energy_eV_per_atom": -0.735, "band_gap_eV": 1.69, "least_direct_gap_eV": 1.69, "magnetic_order": "antiferromagnetic", "net_spin_moment_μB_per_formula_unit": 0.0, "largest_atomic_spin_moment_μB": 2.61}, "measured": ["The calculation began from the structure of COD 1525826 (Coste et al., Journal of Solid State Chemistry 162, 195, 2001)."], "notes_on_the_results": {"notes": ["Relaxed K₃Cr₂P₃S₁₂: space group P2_1/c, 80 atoms in the primitive cell, 28.99 Å³ per atom, 2.00 g/cm³", "Neighbours: K1 has 7 S (5 at 3.26 to 3.38 and 2 at 3.79 to 3.88 Å) [2 more S at 4.23 to 4.27 Å]. K2 has 6 S at 3.23 to 3.43 Å. K3 has 6 S at 3.23 to 3.65 Å [1 more S at 4.27 Å]. Cr1 and Cr2 have 6 S at 2.38 to 2.48 Å [CrS₆ octahedron, angles 81 to 102°]. P1, P2 and P3 have 4 S at 2.00 to 2.13 Å. S1 has 1 P at 2.13 Å, 2 Cr at 2.48 Å and 2 K at 3.65 and 3.88 Å. S2, S3, S9 and S12 have 1 P at 2.06 to 2.07 Å, 1 Cr at 2.40 to 2.43 Å (P–S–Cr 89 to 90°) and 2 K at 3.29 to 3.43 Å. S4 and S5 have 1 P at 2.05 to 2.06 Å and 1 Cr at 2.39 to 2.41 Å (P–S–Cr 87 to 88°). S6 and S7 have 1 P at 2.00 Å and 3 K at 3.23 to 3.37 Å. S8 and S10 have 1 P at 2.06 to 2.07 Å, 1 Cr at 2.38 to 2.40 Å (P–S–Cr 87 to 88°) and 1 K at 3.31 to 3.32 Å. S11 has 1 P at 2.12 Å, 2 Cr at 2.46 Å and 1 K at 3.79 Å. The shortest Cr–Cr distance is 3.64 Å and K–P 3.88 Å.", "DFT ends in this structure both from the starting structure and from a learned potential's guess.", "Formation energy: −0.735 eV per atom, from bcc K (space group Im-3m), antiferromagnetic bcc Cr (space group Im-3m), black P (space group Cmce; measured enthalpies usually start from red P or else from white P, which lies higher) and orthorhombic S₈ (space group Fddd).", "Magnetism: antiferromagnetic, with no net moment. Spins are parallel out to 3.64 Å, and opposed in all of the Cr1–Cr2 pairs at 6.17 Å and in all of the Cr2–Cr2 pairs at 7.66 Å. The spins form (1 1 −1) layers 1.4 to 2.7 Å apart, two up and two down. The moments within atomic spheres, whose radii are about 0.4 of each atom's shortest bond and so grow with it, are Cr1 ±2.61, Cr2 ±2.61, S1 ±0.04, S11 ±0.04 μB. A doubled cell would be over our limit of 80 atoms, so spins that are one cell apart were parallel in every start.", "This is the lowest state found from six collinear starts. On the structure relaxed from parallel spins, rougher runs with fewer k-points give the states these energies in meV per Cr, by the share of pairs that are opposed: this order (none of Cr1–Cr2 at 3.63 Å, all at 6.19 Å and all of Cr2–Cr2 at 7.66 Å), −6.6; none of Cr1–Cr2 at 3.63 Å, all at 6.19 Å and none of Cr2–Cr2 at 7.66 Å, −6.6; parallel, 0; all of Cr1–Cr2 at 3.63 Å, all at 6.19 Å and all of Cr2–Cr2 at 7.66 Å, +0.4. With each relaxed and with the full k-points, this state lies 7.1 meV per Cr below parallel spins. The list leaves out further states, from +0.4 up.", "Band gap (PBE): 1.69 eV, direct, at Γ. The valence bands are as high at the zone-boundary point k = (0.5, 0, −0.5), to within 0.01 eV. Here k is in the reciprocal axes of the conventional cell."]}, "run_times": {"this_calculation": ["The learned potential PET-OMat, first guess at the structure, which DFT may not use (80 atoms): 22 s on 4 vCPUs (AMD EPYC).", "VASP, PBE single point, 10 runs (80 atoms): from 9.2 min (4 k-points, light settings) to 91 min (12 k-points, spin-polarised) on 32 vCPUs, summing to 5.8 h.", "The learned potential PET-OMat, finite-difference Hessian to precondition DFT's relaxation, 4 runs (80 atoms): 22 to 36 s each on 4 vCPUs, summing to 1.8 min.", "VASP, PBE relaxation, 4 runs (80 atoms, spin-polarised): from 59 min (4 k-points, 3 steps) to 6.0 h (2 k-points, 14 steps) on 32 vCPUs, summing to 9.6 h.", "VASP, PBE single point with band energies (80 atoms, 12 k-points, bands at 59 k-points, spin-polarised): 7.3 h on 32 vCPUs (AMD EPYC).", "Together these used 725 vCPU-hours."]}}